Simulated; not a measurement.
{"formula": "Ag2AlBS4", "space_group": "I-4", "property": "point defect", "of": {"defect": "S vacancy"}, "method": {"name": "DD-RSH-CAM supercell at one k-point, with the atoms held where r²SCAN left them after a search in PBEsol, and corrected for its size", "program": "VASP 6.6.1, with our DFT code for the band gap and the permittivities, and pydefect 0.10.1 for the correction", "known_error": "Seven anion vacancies' levels were 0.2 eV from measured ones on average."}, "notes": ["Charges from +2 to −4 were calculated, in a supercell of 48 atoms whose images lie 10.0 Å apart. There, at one mean-value k-point, away from Γ, VASP relaxed 20 defect structures with PBEsol, and then, with r²SCAN, the best at each charge that the defect held. A relaxation stops, often at its first step in the second functional, once it is predicted to gain under 4 meV more in the first or 8 meV in the second, and that gain is counted. One that runs out of steps may have up to 50 meV left. The size correction (after Kumagai and Oba) uses a static permittivity of 8.0 to 8.7 by axis.", "The remaining notes are on the crystal's structure and ground state.", "r²SCAN puts Cu's and Ag's filled d levels too high, so such a compound's gap is typically 0.6 to 1.1 eV too narrow, and can close."], "caution": "Some of these results are doubtful; see the notes after them.", "structure": {"cell": {"a": 5.59, "c": 9.546}, "sites": [["Ag", "2a", 0, 0, 0], ["Ag", "2c", 0, 0.5, 0.25], ["Al", "2b", 0, 0, 0.5], ["B", "2d", 0, 0.5, 0.75], ["S", "8g", 0.1821, 0.2784, 0.6353]], "relaxed_in": "r²SCAN", "starting_structure": "a calculated one from the Alexandria database"}, "values": {"host_band_gap_eV": 3.71, "stable_charges": [2, 0, -1], "further_charges_may_be_stable": true, "transition_levels": [{"charges": "+2/0", "above_valence_band_eV": 1.27, "below_conduction_band_eV": 2.44}, {"charges": "0/-1", "above_valence_band_eV": 2.96, "below_conduction_band_eV": 0.74}]}, "ground_state": {"method": "r²SCAN", "program": "our DFT code", "energy_above_hull_meV_per_atom": 28, "magnetic_order": "none"}, "notes_on_the_results": {"notes": ["VASP then ran DD-RSH-CAM on seven of the defect's structures and on the perfect cell, with the atoms held. Those are the states that were stable in r²SCAN or might become so, and the hybrid hasn't tested any other charge. The valence-band top is the perfect cell's highest level, moved by r²SCAN's step from its k-point to the true top, and the gap of 3.7 eV is DD-RSH-CAM's by our DFT code. DD-RSH-CAM's share of exact exchange falls from 100% at short range to 16% at long range, which is the inverse of the crystal's electronic permittivity, and is half way between at 0.4 Å.", "The study in r²SCAN has these doubts. A charge more negative than −2 would be unusual for this defect, and isn't counted. Whether a charge more negative than −1 is stable isn't known, since that turns on an energy that this method can't give. The hybrid ran only on its structures, so a level beside a charge of −3 isn't settled here either.", "At a charge of −2 it was run only without spin, between two states that have spin. So a lower state there may have been missed, and the level that skips it isn't settled.", "As the Fermi level rises through the gap, the defect's charge seems to go from +2 to 0, then −1, then −3. (+2/0) lies 1.27 eV above the valence-band top and 2.44 eV below the conduction-band bottom. It takes more than one electron at once (negative U), and there the charge +1 lies 0.42 eV higher. (0/−1) lies 2.96 eV above the valence-band top and 0.74 eV below the conduction-band bottom. (−1/−3) isn't settled, and came out 3.44 eV above the valence-band top and 0.27 eV below the conduction-band bottom. It takes more than one electron at once, but there the charge −2 lies 0.04 eV higher, so near that a negative U isn't shown.", "Counting from the valence-band top, the study from r²SCAN's energies, in HSE06's gap of 3.2 eV, has (+2/0) at 0.86 eV; (0/−1) at 2.48 eV; (−1/−3) at 3.02 eV. That puts (+2/0) 2.37 eV, (0/−1) 0.75 eV and (−1/−3) 0.21 eV below HSE06's conduction-band bottom. Not all of that study's levels are settled.", "At a charge of +2, its nearest B (at first 1.94 Å away) moves about 0.6 Å outwards, and its nearest Al (at first 2.26 Å away) moves about 0.95 Å outwards. At a charge of 0, one Ag atom nearby moves 1.0 Å towards the site, and then has 2 Ag at 2.68 to 3.05 Å, 1 Al at 2.69 Å and 3 S at 2.69 to 3.21 Å, while one other Ag atom moves 0.8 Å towards the site. At a charge of −1, with one unpaired electron and 57% of the atoms' spin on one B and one Ag, one Ag atom nearby moves 1.9 Å towards the site, and then has 1 B at 2.27 Å, 1 Al at 2.54 Å and 1 Ag at 2.67 Å. At a charge of −3, with one unpaired electron and 62% of the atoms' spin on one B and one Ag, one Ag atom nearby moves 2.4 Å, into the empty site, and then has 1 B at 2.29 Å, 2 Al at 2.50 to 2.67 Å and 2 Ag at 2.63 to 2.71 Å, while one other Ag atom moves 1.6 Å towards the site.", "That near the conduction-band bottom, and at so high a charge, (−1/−3) may not lie in the gap at all, given the error of the correction for the cell's size. At a charge of −3 the defect has more electrons than its kind usually holds. The extra electrons may be trapped on the host's atoms beside it, and no run shows whether they would be lower if trapped far away.", "At a charge of −3 it has in effect become Ag on S's site beside a vacancy of Ag. No barrier to that change was calculated, so a plain vacancy may persist, with other levels. Only the nearest neighbours are listed, so longer bonds may be left out."]}, "run_times": {"this_property": ["Our DFT code, r²SCAN DFPT permittivity and Born charges with their ground state (8 atoms, 5×5×5 k-mesh, further k-points of its own for the field's response): 12 s on 16 vCPUs (AMD EPYC).", "Our DFT code, RPA@r²SCAN dielectric matrix at one q-point with its ground state (8 atoms, 4 k-points, 1,339 empty bands, 150 eV screening cutoff): 14 s on 16 vCPUs (AMD EPYC).", "Our DFT code, DD-RSH-CAM single point (8 atoms, 4×4×4 k-mesh): 20 s on 16 vCPUs (AMD EPYC).", "Our DFT code, DD-RSH-CAM's screened stand-in single point with band energies (8 atoms, 4×4×4 k-mesh, bands at 1 k-point): 25 s on 16 vCPUs (AMD EPYC).", "Our DFT code, r²SCAN single point (8 atoms, 4×4×4 k-mesh): 12 s on 4 vCPUs (AMD EPYC 7R43).", "Our DFT code, HSE06 single point with band energies (8 atoms, 4×4×4 k-mesh, bands at 1 k-point): 19 s on 16 vCPUs (Intel Xeon).", "Our DFT code, r²SCAN single point with band energies (8 atoms, 128 k-points, bands at 4 k-points): 8 s on 4 vCPUs (Intel Xeon Platinum 8488C).", "Our DFT code, r²SCAN DFPT Γ-point phonons, permittivity and Born charges with their ground state (8 atoms, 5×5×5 k-mesh, further k-points of its own for the field's response): 19 s on 16 vCPUs (AMD EPYC).", "pydefect, finite-size charge corrections, 28 runs: 2 to 3 s each on 4 vCPUs, summing to 63 s.", "Its runs, timed or not, include those on the perfect crystal, and the semilocal search for the defect's structures."]}}